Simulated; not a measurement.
{"material": "amorphous Ga₂Si₂O₇ on Ge", "family": "amorphous insulators on silicon, germanium and other cubic channels", "design": {"channel": "Ge", "host": "Ga", "guest": "Si", "share": 0.5, "nitrogen": 0}, "what": "one periodic stack of amorphous Ga₂Si₂O₇ and Ge(001), with two interfaces", "formula": "Ga26Ge88O107Si26", "method": "A stack is periodic, with two abrupt interfaces on Ge(001), and has no native oxide, interlayer, hydrogen or fixed charge. The insulator has just enough extra anions to take the electrons of the faces' cut bonds. The insulator was melted and quenched between the faces by the learned potential PET-MAD, with every mass set to 25 u, under restraints that keep the channel whole, its back bonds free of anions, the anions apart and the film unpolarised. Then r²SCAN relaxed it for up to about eight steps at one k-point, with the channel's inner planes held, and lined up the two sides by the potentials at their atoms. The insulator's edges are medians over 6 cells of the glass alone, which PET-MAD quenched and r²SCAN relaxed. They are from PBE0 with 1/ε∞ of exact exchange, in one snapshot of PET-MAD's zero-point and 300 K vibrations. The channel's edges are HSE06's at r²SCAN's lattice, with the valence edge raised as spin–orbit coupling raises r²SCAN's. The code is our DFT code, but for the channel's lattice and spin–orbit shift and the glass's ε∞, which are VASP's.", "check_against_measurements": {"summary": "This method failed its check, against internal photoemission from one group on 12 channels and photoemission from seven groups on silicon. Between channels, a change in the insulator's conduction edge over the channel's valence edge was 0.68 eV off (root mean square), where 0.5 was allowed and predicting no change gives 0.70. A change of insulator was 0.69 eV off for electrons, against 0.64, and 0.87 for holes, against 0.92. Without silica, both were about twice as far off as predicting no change. Against internal photoemission, the conduction edges of insulators other than silica lay 0.5 eV too low on silicon, on average, and 0.5 eV too high on germanium. Barriers for holes were 0.7 eV too high on average, and Al₂O₃'s and HfO₂'s on silicon 0.9 to 2.3 eV too high. Nine of the alloy channels weren't compared, SiGe among them. The channel's gap, which the barrier for electrons subtracts, is unchecked, as are the density, the permittivity and the bonds.", "properties": {}}, "caveats": ["The potential feels no long-range field, and it sets where the ions near the interface end up, and so the interface's dipole. Melting eight pairs again in r²SCAN moved their mean barriers by up to 0.7 eV, and the standard errors leave that out.", "A stack has a gap if r²SCAN gives it over 0.3 eV at its one k-point. The others are averaged in, and the mean is unsound if they are the majority.", "By our own rule, a cell is partly crystallised if its cations' strongest Bragg peak is over half a perfect crystal's. Glassy ones have 0.15 to 0.4 of it, and some lie between.", "The hybrid's gaps of these glasses can miss those of real films by about 2 eV either way. Silica's is 9.9 eV against a measured 8.9 (Afanas'ev and Stesmans, 2000)."], "this_stack": {"electron_barrier_ev": 2.016, "hole_barrier_ev": 4.204, "r2scan_gap_at_one_k_point_ev": 0.905}, "mean_of_all_stacks": {"electron_barrier_ev": 2.037, "hole_barrier_ev": 4.182, "percent_with_a_gap": 100.0}, "partly_crystallised": false, "strongest_bragg_peak_of_the_cations": 0.216, "mean_atom_of_the_channel_faces": {"bonds_to_insulator_anions": 2.0, "bonds_to_insulator_cations": 0.0, "bonds_along_the_face": 0.0, "share_with_under_four_bonds": 0.0}, "largest_force_left_ev_angstrom": 0.174, "quench_ps": 14.1, "structure_from_learned_potential": {"lattice_angstrom": [[11.361, 0.0, 0.0], [0.0, 11.361, 0.0], [0.0, 0.0, 33.751]], "sites_fractional": [["Ge", 0.0352, 0.0186, 0.415], ["Ge", 0.2379, 0.2342, 0.4222], ["Ge", 0.0281, 0.5463, 0.422], ["Ge", 0.2555, 0.7347, 0.4114], ["Ge", 0.5314, 0.0257, 0.428], ["Ge", 0.743, 0.2364, 0.4233], ["Ge", 0.5164, 0.5195, 0.4211], ["Ge", 0.7348, 0.7183, 0.4231], ["Ge", 0.1251, 0.3827, 0.3834], ["Ge", 0.3874, 0.1265, 0.3821], ["Ge", 0.1424, 0.8811, 0.3736], ["Ge", 0.3868, 0.6174, 0.3733], ["Ge", 0.6311, 0.3763, 0.3816], ["Ge", 0.8762, 0.123, 0.3803], ["Ge", 0.6292, 0.8738, 0.3844], ["Ge", 0.8777, 0.6279, 0.377], ["Ge", 0.0004, 0.2541, 0.3393], ["Ge", 0.2635, 0.0096, 0.3355], ["Ge", 0.0028, 0.7564, 0.3363], ["Ge", 0.2501, 0.496, 0.3367], ["Ge", 0.5041, 0.2556, 0.3386], ["Ge", 0.7504, 0.9967, 0.3389], ["Ge", 0.5054, 0.757, 0.3372], ["Ge", 0.753, 0.4985, 0.3373], ["Ge", 0.125, 0.125, 0.2945], ["Ge", 0.375, 0.375, 0.2945], ["Ge", 0.125, 0.625, 0.2945], ["Ge", 0.375, 0.875, 0.2945], ["Ge", 0.625, 0.125, 0.2945], ["Ge", 0.875, 0.375, 0.2945], ["Ge", 0.625, 0.625, 0.2945], ["Ge", 0.875, 0.875, 0.2945], ["Ge", 0.0, 0.0, 0.2525], ["Ge", 0.25, 0.25, 0.2525], ["Ge", 0.0, 0.5, 0.2525], ["Ge", 0.25, 0.75, 0.2525], ["Ge", 0.5, 0.0, 0.2525], ["Ge", 0.75, 0.25, 0.2525], ["Ge", 0.5, 0.5, 0.2525], ["Ge", 0.75, 0.75, 0.2525], ["Ge", 0.125, 0.375, 0.2104], ["Ge", 0.375, 0.125, 0.2104], ["Ge", 0.125, 0.875, 0.2104], ["Ge", 0.375, 0.625, 0.2104], ["Ge", 0.625, 0.375, 0.2104], ["Ge", 0.875, 0.125, 0.2104], ["Ge", 0.625, 0.875, 0.2104], ["Ge", 0.875, 0.625, 0.2104], ["Ge", 0.0, 0.25, 0.1683], ["Ge", 0.25, 0.0, 0.1683], ["Ge", 0.0, 0.75, 0.1683], ["Ge", 0.25, 0.5, 0.1683], ["Ge", 0.5, 0.25, 0.1683], ["Ge", 0.75, 0.0, 0.1683], ["Ge", 0.5, 0.75, 0.1683], ["Ge", 0.75, 0.5, 0.1683], ["Ge", 0.125, 0.125, 0.1262], ["Ge", 0.375, 0.375, 0.1262], ["Ge", 0.125, 0.625, 0.1262], ["Ge", 0.375, 0.875, 0.1262], ["Ge", 0.625, 0.125, 0.1262], ["Ge", 0.875, 0.375, 0.1262], ["Ge", 0.625, 0.625, 0.1262], ["Ge", 0.875, 0.875, 0.1262], ["Ge", 0.0031, 0.9999, 0.0827], ["Ge", 0.2549, 0.2462, 0.0817], ["Ge", 0.9988, 0.5032, 0.0842], ["Ge", 0.2534, 0.7509, 0.0849], ["Ge", 0.4955, 0.0076, 0.0851], ["Ge", 0.7543, 0.2432, 0.0818], ["Ge", 0.5045, 0.495, 0.0838], ["Ge", 0.7505, 0.7505, 0.0837], ["Ge", 0.1286, 0.3785, 0.0438], ["Ge", 0.3847, 0.1277, 0.0365], ["Ge", 0.1321, 0.8771, 0.0425], ["Ge", 0.386, 0.629, 0.0451], ["Ge", 0.6207, 0.3646, 0.0405], ["Ge", 0.8877, 0.1222, 0.0371], ["Ge", 0.6226, 0.8827, 0.0469], ["Ge", 0.8776, 0.6305, 0.0407], ["Ge", 0.9909, 0.2831, 0.998], ["Ge", 0.2773, 0.9763, 0.9994], ["Ge", 0.0314, 0.7335, 0.0006], ["Ge", 0.2423, 0.5241, 0.0068], ["Ge", 0.5328, 0.2255, 0.9881], ["Ge", 0.7347, 0.0077, 0.0021], ["Ge", 0.4926, 0.771, 0.0036], ["Ge", 0.7657, 0.4788, 0.0045], ["Si", 0.2835, 0.528, 0.9193], ["O", 0.8894, 0.1908, 0.682], ["Si", 0.066, 0.2097, 0.834], ["O", 0.67, 0.123, 0.5655], ["O", 0.4167, 0.4771, 0.8127], ["Si", 0.8047, 0.6427, 0.6307], ["O", 0.6382, 0.7836, 0.5354], ["O", 0.2695, 0.2535, 0.475], ["O", 0.5739, 0.7555, 0.9592], ["Ga", 0.44, 0.1189, 0.748], ["O", 0.7811, 0.0104, 0.6502], ["Ga", 0.3565, 0.0978, 0.6498], ["Si", 0.5866, 0.2463, 0.894], ["O", 0.2192, 0.6737, 0.7605], ["Si", 0.7276, 0.5792, 0.8493], ["Ga", 0.5959, 0.3741, 0.66], ["O", 0.8249, 0.5379, 0.5979], ["Ga", 0.1967, 0.9698, 0.8442], ["Si", 0.7358, 0.8439, 0.851], ["O", 0.4327, 0.1655, 0.6077], ["Ga", 0.4726, 0.5861, 0.7782], ["O", 0.3363, 0.9943, 0.866], ["Ga", 0.6754, 0.2363, 0.7517], ["O", 0.0188, 0.9217, 0.4544], ["Ga", 0.4737, 0.4679, 0.5777], ["O", 0.7347, 0.7119, 0.8315], ["O", 0.0877, 0.0709, 0.8258], ["O", 0.8479, 0.9393, 0.563], ["O", 0.9418, 0.1202, 0.5952], ["Si", 0.9906, 0.795, 0.8481], ["O", 0.0474, 0.9238, 0.631], ["O", 0.5947, 0.5401, 0.8549], ["O", 0.3314, 0.4037, 0.5999], ["Ga", 0.8975, 0.9574, 0.6169], ["O", 0.9556, 0.4091, 0.9006], ["O", 0.4943, 0.7663, 0.6743], ["O", 0.0072, 0.7663, 0.8022], ["O", 0.6662, 0.642, 0.6419], ["O", 0.8198, 0.7748, 0.4611], ["O", 0.8614, 0.2752, 0.7529], ["O", 0.1187, 0.9823, 0.7032], ["O", 0.1217, 0.1346, 0.4395], ["Si", 0.1466, 0.9854, 0.6562], ["O", 0.4573, 0.5632, 0.6321], ["O", 0.1154, 0.241, 0.8782], ["O", 0.6912, 0.1173, 0.717], ["O", 0.4976, 0.5902, 0.5449], ["Ga", 0.1448, 0.1742, 0.5036], ["O", 0.9597, 0.4049, 0.6953], ["O", 0.4216, 0.4495, 0.4546], ["O", 0.6812, 0.9507, 0.8254], ["O", 0.8751, 0.8713, 0.8579], ["Ga", 0.5979, 0.2081, 0.6001], ["O", 0.0571, 0.5101, 0.8166], ["O", 0.9336, 0.2567, 0.8335], ["O", 0.7394, 0.9273, 0.9573], ["O", 0.6695, 0.2217, 0.6507], ["O", 0.0394, 0.6027, 0.7278], ["Si", 0.9486, 0.2749, 0.7152], ["O", 0.6628, 0.1406, 0.9895], ["O", 0.2226, 0.4409, 0.5252], ["Ga", 0.068, 0.6294, 0.7831], ["O", 0.5942, 0.1219, 0.869], ["O", 0.4437, 0.3357, 0.5383], ["O", 0.8346, 0.3261, 0.4553], ["Ga", 0.0885, 0.1835, 0.5953], ["O", 0.8508, 0.1792, 0.511], ["Si", 0.8775, 0.5312, 0.5535], ["Ga", 0.9568, 0.5199, 0.8583], ["O", 0.3246, 0.4892, 0.9641], ["Si", 0.5311, 0.6874, 0.6372], ["Ga", 0.1918, 0.615, 0.7059], ["O", 0.5047, 0.7624, 0.5972], ["O", 0.1225, 0.6099, 0.9886], ["O", 0.5077, 0.3269, 0.8646], ["O", 0.0659, 0.2663, 0.9526], ["O", 0.4242, 0.512, 0.7319], ["O", 0.6696, 0.4425, 0.7001], ["Si", 0.6227, 0.8718, 0.9351], ["O", 0.0016, 0.6739, 0.8757], ["O", 0.0195, 0.527, 0.55], ["O", 0.3641, 0.849, 0.9889], ["O", 0.51, 0.0679, 0.7924], ["O", 0.5848, 0.3748, 0.6051], ["Ga", 0.9387, 0.7019, 0.489], ["O", 0.8751, 0.3795, 0.9815], ["O", 0.7142, 0.3037, 0.9017], ["Ga", 0.2103, 0.976, 0.7456], ["O", 0.5194, 0.9695, 0.9348], ["Si", 0.307, 0.7828, 0.7734], ["Si", 0.6198, 0.0806, 0.8231], ["Si", 0.0981, 0.41, 0.5443], ["O", 0.3935, 0.5085, 0.8909], ["O", 0.2688, 0.1198, 0.7603], ["O", 0.2262, 0.7283, 0.6722], ["Ga", 0.7917, 0.431, 0.9212], ["O", 0.0332, 0.3172, 0.5084], ["Ga", 0.3412, 0.261, 0.5736], ["Si", 0.0914, 0.9183, 0.4967], ["O", 0.1781, 0.1244, 0.6394], ["O", 0.3334, 0.8666, 0.7337], ["O", 0.664, 0.8313, 0.8919], ["O", 0.3583, 0.776, 0.4482], ["Ga", 0.8238, 0.1005, 0.5558], ["O", 0.2874, 0.9443, 0.6479], ["O", 0.4352, 0.3544, 0.6772], ["O", 0.8326, 0.7699, 0.6108], ["Si", 0.0786, 0.3366, 0.911], ["O", 0.8881, 0.6143, 0.6681], ["Ga", 0.3763, 0.9974, 0.916], ["Si", 0.9266, 0.5386, 0.7064], ["Si", 0.4125, 0.3738, 0.7261], ["Si", 0.3672, 0.8685, 0.4849], ["O", 0.7047, 0.5096, 0.959], ["Ga", 0.3488, 0.8223, 0.6796], ["O", 0.8303, 0.4141, 0.53], ["O", 0.8161, 0.4839, 0.8257], ["O", 0.8016, 0.5691, 0.8903], ["O", 0.8452, 0.6588, 0.5335], ["O", 0.0793, 0.2281, 0.7277], ["O", 0.1744, 0.441, 0.9093], ["O", 0.0641, 0.0432, 0.5179], ["Si", 0.1893, 0.2441, 0.7576], ["O", 0.4203, 0.0765, 0.6972], ["O", 0.1061, 0.8567, 0.8708], ["O", 0.5095, 0.2312, 0.9357], ["O", 0.2256, 0.8887, 0.7942], ["O", 0.2834, 0.3332, 0.7397], ["O", 0.0199, 0.7966, 0.9535], ["Si", 0.7606, 0.1284, 0.6752], ["O", 0.5021, 0.273, 0.745], ["O", 0.9624, 0.5521, 0.4687], ["O", 0.4578, 0.9746, 0.4712], ["O", 0.258, 0.027, 0.9506], ["O", 0.2446, 0.6641, 0.9157], ["Si", 0.6962, 0.5008, 0.7436], ["Ga", 0.8194, 0.3252, 0.8052], ["O", 0.0447, 0.796, 0.5144], ["Ga", 0.3336, 0.4667, 0.6495], ["O", 0.1471, 0.2781, 0.801], ["O", 0.6231, 0.6057, 0.7622], ["O", 0.4126, 0.8027, 0.5244], ["O", 0.6353, 0.1359, 0.4444], ["O", 0.2357, 0.922, 0.4911], ["Ga", 0.108, 0.7389, 0.9136], ["Ga", 0.3502, 0.3893, 0.4972], ["O", 0.0844, 0.3409, 0.5857], ["O", 0.1439, 0.6479, 0.4335], ["O", 0.2111, 0.4787, 0.6805], ["O", 0.6232, 0.6184, 0.4415], ["Ga", 0.7782, 0.7953, 0.5586], ["O", 0.42, 0.732, 0.7938], ["O", 0.7055, 0.1834, 0.8038], ["Si", 0.8823, 0.3112, 0.501], ["Si", 0.4748, 0.4618, 0.8553], ["Si", 0.5138, 0.7323, 0.5497], ["O", 0.6846, 0.3873, 0.7739], ["O", 0.8313, 0.5458, 0.7413], ["O", 0.2161, 0.1756, 0.5555]]}, "structure_after_r2scan": {"lattice_angstrom": [[11.361, 0.0, 0.0], [0.0, 11.361, 0.0], [0.0, 0.0, 33.751]], "sites_fractional": [["Ge", 0.0255, 0.0143, 0.4131], ["Ge", 0.2278, 0.2291, 0.4206], ["Ge", 0.0205, 0.5441, 0.421], ["Ge", 0.2464, 0.7332, 0.4104], ["Ge", 0.5209, 0.0226, 0.4271], ["Ge", 0.7324, 0.2307, 0.4213], ["Ge", 0.5073, 0.5166, 0.4203], ["Ge", 0.7258, 0.716, 0.4225], ["Ge", 0.1201, 0.3813, 0.3834], ["Ge", 0.3804, 0.1246, 0.3816], ["Ge", 0.1369, 0.8802, 0.3729], ["Ge", 0.3802, 0.6174, 0.373], ["Ge", 0.624, 0.3746, 0.3813], ["Ge", 0.8692, 0.1207, 0.3792], ["Ge", 0.6227, 0.8719, 0.3848], ["Ge", 0.871, 0.6269, 0.3769], ["Ge", 0.9979, 0.2516, 0.3387], ["Ge", 0.26, 0.0067, 0.3346], ["Ge", 0.9989, 0.753, 0.3358], ["Ge", 0.2467, 0.4933, 0.3361], ["Ge", 0.5001, 0.2529, 0.3377], ["Ge", 0.7455, 0.993, 0.338], ["Ge", 0.5025, 0.7548, 0.3366], ["Ge", 0.7495, 0.496, 0.3367], ["Ge", 0.125, 0.125, 0.2945], ["Ge", 0.375, 0.375, 0.2945], ["Ge", 0.125, 0.625, 0.2945], ["Ge", 0.375, 0.875, 0.2945], ["Ge", 0.625, 0.125, 0.2945], ["Ge", 0.875, 0.375, 0.2945], ["Ge", 0.625, 0.625, 0.2945], ["Ge", 0.875, 0.875, 0.2945], ["Ge", 0.0, 0.0, 0.2525], ["Ge", 0.25, 0.25, 0.2525], ["Ge", 0.0, 0.5, 0.2525], ["Ge", 0.25, 0.75, 0.2525], ["Ge", 0.5, 0.0, 0.2525], ["Ge", 0.75, 0.25, 0.2525], ["Ge", 0.5, 0.5, 0.2525], ["Ge", 0.75, 0.75, 0.2525], ["Ge", 0.125, 0.375, 0.2104], ["Ge", 0.375, 0.125, 0.2104], ["Ge", 0.125, 0.875, 0.2104], ["Ge", 0.375, 0.625, 0.2104], ["Ge", 0.625, 0.375, 0.2104], ["Ge", 0.875, 0.125, 0.2104], ["Ge", 0.625, 0.875, 0.2104], ["Ge", 0.875, 0.625, 0.2104], ["Ge", 0.0, 0.25, 0.1683], ["Ge", 0.25, 0.0, 0.1683], ["Ge", 0.0, 0.75, 0.1683], ["Ge", 0.25, 0.5, 0.1683], ["Ge", 0.5, 0.25, 0.1683], ["Ge", 0.75, 0.0, 0.1683], ["Ge", 0.5, 0.75, 0.1683], ["Ge", 0.75, 0.5, 0.1683], ["Ge", 0.125, 0.125, 0.1262], ["Ge", 0.375, 0.375, 0.1262], ["Ge", 0.125, 0.625, 0.1262], ["Ge", 0.375, 0.875, 0.1262], ["Ge", 0.625, 0.125, 0.1262], ["Ge", 0.875, 0.375, 0.1262], ["Ge", 0.625, 0.625, 0.1262], ["Ge", 0.875, 0.875, 0.1262], ["Ge", 0.001, 0.0003, 0.0833], ["Ge", 0.2532, 0.2472, 0.0822], ["Ge", 0.9981, 0.5028, 0.084], ["Ge", 0.2529, 0.7504, 0.0851], ["Ge", 0.4958, 0.0068, 0.0852], ["Ge", 0.7523, 0.2421, 0.0818], ["Ge", 0.5031, 0.494, 0.0845], ["Ge", 0.7499, 0.7501, 0.0844], ["Ge", 0.1261, 0.3763, 0.043], ["Ge", 0.3794, 0.1249, 0.0369], ["Ge", 0.1266, 0.8744, 0.0432], ["Ge", 0.3826, 0.6247, 0.045], ["Ge", 0.6167, 0.3629, 0.0409], ["Ge", 0.8826, 0.1184, 0.0367], ["Ge", 0.6209, 0.8796, 0.0468], ["Ge", 0.872, 0.628, 0.0406], ["Ge", 0.984, 0.2803, 0.9989], ["Ge", 0.2708, 0.9723, 0.0009], ["Ge", 0.0234, 0.7325, 0.0018], ["Ge", 0.2361, 0.5247, 0.0064], ["Ge", 0.5267, 0.2215, 0.9898], ["Ge", 0.728, 0.0054, 0.0011], ["Ge", 0.4863, 0.7694, 0.005], ["Ge", 0.7599, 0.476, 0.0055], ["Si", 0.2616, 0.5321, 0.9181], ["O", 0.8639, 0.1816, 0.6811], ["Si", 0.0446, 0.2093, 0.8333], ["O", 0.651, 0.115, 0.5643], ["O", 0.3932, 0.4622, 0.8108], ["Si", 0.7817, 0.6337, 0.6291], ["O", 0.6193, 0.7693, 0.535], ["O", 0.2571, 0.2488, 0.4734], ["O", 0.5641, 0.7517, 0.96], ["Ga", 0.4153, 0.1116, 0.747], ["O", 0.7585, 0.0011, 0.6488], ["Ga", 0.3338, 0.089, 0.648], ["Si", 0.5638, 0.2423, 0.8944], ["O", 0.193, 0.6666, 0.7592], ["Si", 0.7012, 0.5732, 0.8474], ["Ga", 0.571, 0.3652, 0.6587], ["O", 0.8051, 0.5298, 0.5963], ["Ga", 0.1749, 0.9649, 0.8439], ["Si", 0.7109, 0.838, 0.8498], ["O", 0.4127, 0.1562, 0.6063], ["Ga", 0.4452, 0.575, 0.7771], ["O", 0.3143, 0.982, 0.8667], ["Ga", 0.6526, 0.2274, 0.7506], ["O", 0.007, 0.9165, 0.4523], ["Ga", 0.4512, 0.4595, 0.5765], ["O", 0.7077, 0.7063, 0.8298], ["O", 0.0681, 0.07, 0.8267], ["O", 0.8267, 0.9303, 0.5613], ["O", 0.9214, 0.1105, 0.5933], ["Si", 0.9661, 0.7904, 0.847], ["O", 0.0253, 0.9141, 0.6294], ["O", 0.5694, 0.5313, 0.8532], ["O", 0.3097, 0.3926, 0.5986], ["Ga", 0.8753, 0.9491, 0.6152], ["O", 0.9318, 0.4078, 0.9004], ["O", 0.4697, 0.7539, 0.6734], ["O", 0.9826, 0.7596, 0.8012], ["O", 0.6428, 0.6316, 0.6399], ["O", 0.8072, 0.7698, 0.4621], ["O", 0.8352, 0.2658, 0.752], ["O", 0.0985, 0.9742, 0.7012], ["O", 0.1108, 0.1309, 0.4378], ["Si", 0.1256, 0.9757, 0.6542], ["O", 0.4342, 0.5531, 0.6307], ["O", 0.0957, 0.2485, 0.8764], ["O", 0.6665, 0.1073, 0.716], ["O", 0.4702, 0.5834, 0.544], ["Ga", 0.1302, 0.1679, 0.5005], ["O", 0.9336, 0.3959, 0.695], ["O", 0.4085, 0.4499, 0.4538], ["O", 0.6537, 0.9449, 0.8251], ["O", 0.8503, 0.8669, 0.8557], ["Ga", 0.5775, 0.1999, 0.5986], ["O", 0.033, 0.5057, 0.8165], ["O", 0.9109, 0.2531, 0.8323], ["O", 0.7258, 0.9261, 0.9559], ["O", 0.6453, 0.2118, 0.6498], ["O", 0.013, 0.5934, 0.727], ["Si", 0.9225, 0.2652, 0.7144], ["O", 0.6577, 0.1393, 0.9891], ["O", 0.2066, 0.4321, 0.5239], ["Ga", 0.0426, 0.6228, 0.782], ["O", 0.5693, 0.1186, 0.8687], ["O", 0.4259, 0.3283, 0.5372], ["O", 0.8217, 0.3209, 0.4538], ["Ga", 0.0698, 0.17, 0.5916], ["O", 0.8329, 0.1726, 0.5095], ["Si", 0.8622, 0.5233, 0.5524], ["Ga", 0.9309, 0.517, 0.8576], ["O", 0.3116, 0.4955, 0.9619], ["Si", 0.5075, 0.6774, 0.6358], ["Ga", 0.1649, 0.6074, 0.7045], ["O", 0.4816, 0.7542, 0.5963], ["O", 0.1163, 0.6115, 0.9896], ["O", 0.4782, 0.3212, 0.8667], ["O", 0.0495, 0.2642, 0.9515], ["O", 0.3965, 0.5029, 0.7305], ["O", 0.6444, 0.4334, 0.699], ["Si", 0.6086, 0.8677, 0.9351], ["O", 0.9757, 0.6708, 0.8754], ["O", 0.0042, 0.5173, 0.55], ["O", 0.3567, 0.8449, 0.9906], ["O", 0.4834, 0.0628, 0.7921], ["O", 0.5632, 0.3664, 0.604], ["Ga", 0.9283, 0.6954, 0.4881], ["O", 0.8684, 0.3767, 0.984], ["O", 0.6918, 0.3019, 0.8992], ["Ga", 0.1879, 0.9673, 0.7441], ["O", 0.5033, 0.9632, 0.9345], ["Si", 0.2817, 0.7747, 0.7728], ["Si", 0.5932, 0.0753, 0.8229], ["Si", 0.0822, 0.4005, 0.5429], ["O", 0.3663, 0.5101, 0.8877], ["O", 0.2438, 0.1112, 0.7594], ["O", 0.1984, 0.7236, 0.6719], ["Ga", 0.7686, 0.4284, 0.9197], ["O", 0.0174, 0.3092, 0.5067], ["Ga", 0.3226, 0.2513, 0.5715], ["Si", 0.0776, 0.9137, 0.4948], ["O", 0.1574, 0.1139, 0.6369], ["O", 0.3106, 0.8573, 0.7329], ["O", 0.6446, 0.8246, 0.8916], ["O", 0.349, 0.7736, 0.4475], ["Ga", 0.8043, 0.0916, 0.5535], ["O", 0.2668, 0.9343, 0.6462], ["O", 0.4106, 0.3462, 0.6755], ["O", 0.8102, 0.7613, 0.6098], ["Si", 0.0572, 0.3388, 0.9107], ["O", 0.8627, 0.6048, 0.6671], ["Ga", 0.3585, 0.9856, 0.9164], ["Si", 0.9, 0.5298, 0.7056], ["Si", 0.3876, 0.3643, 0.7243], ["Si", 0.3542, 0.8675, 0.4837], ["O", 0.6935, 0.5021, 0.9601], ["Ga", 0.3252, 0.8125, 0.6786], ["O", 0.8152, 0.4072, 0.5286], ["O", 0.7914, 0.4787, 0.8242], ["O", 0.7743, 0.5656, 0.8887], ["O", 0.8332, 0.6515, 0.5326], ["O", 0.053, 0.2175, 0.7267], ["O", 0.1493, 0.4463, 0.9107], ["O", 0.0476, 0.0385, 0.5158], ["Si", 0.1642, 0.2351, 0.7559], ["O", 0.3925, 0.069, 0.6962], ["O", 0.0803, 0.8538, 0.8696], ["O", 0.4961, 0.2269, 0.9377], ["O", 0.2022, 0.8822, 0.7934], ["O", 0.258, 0.3218, 0.7366], ["O", 0.0006, 0.7914, 0.9544], ["Si", 0.7358, 0.1183, 0.6741], ["O", 0.4781, 0.2647, 0.7434], ["O", 0.9554, 0.5466, 0.468], ["O", 0.4457, 0.973, 0.4705], ["O", 0.2444, 0.0184, 0.9519], ["O", 0.2227, 0.668, 0.9136], ["Si", 0.6696, 0.4921, 0.7426], ["Ga", 0.7938, 0.3184, 0.8045], ["O", 0.0329, 0.7915, 0.5131], ["Ga", 0.3085, 0.4579, 0.6477], ["O", 0.1234, 0.2744, 0.7989], ["O", 0.5956, 0.5963, 0.7612], ["O", 0.3954, 0.8009, 0.5236], ["O", 0.6254, 0.1322, 0.4432], ["O", 0.222, 0.9206, 0.4886], ["Ga", 0.0834, 0.7376, 0.913], ["Ga", 0.336, 0.3848, 0.4954], ["O", 0.0667, 0.3281, 0.5836], ["O", 0.1338, 0.6482, 0.4326], ["O", 0.1851, 0.473, 0.6781], ["O", 0.6147, 0.6151, 0.4405], ["Ga", 0.7605, 0.7849, 0.5566], ["O", 0.393, 0.7205, 0.7934], ["O", 0.6803, 0.1759, 0.803], ["Si", 0.8669, 0.3042, 0.4994], ["Si", 0.4484, 0.4543, 0.854], ["Si", 0.492, 0.7248, 0.5487], ["O", 0.6594, 0.3788, 0.773], ["O", 0.8045, 0.5377, 0.7403], ["O", 0.1996, 0.1654, 0.5528]]}, "definitions": "The barrier for holes is the channel's valence edge less the insulator's, and that for electrons is the insulator's conduction edge less the channel's. By our own rule, the glass's valence edge passes over one filled level for every 20 anions, which in oxides usually puts it 0.2 to 0.7 eV under the highest, and with nitrogen can put it further. Its conduction edge passes over up to as many empty levels that are spread over fewer than ten atoms.", "run_times": ["r²SCAN and HSE06 on the channel's crystal in our DFT code (8 atoms): 44 s on 16 vCPUs (Intel Xeon).", "melt, quench and vibrations of the glass with PET-MAD, 6 runs (121 atoms): 2,472 to 2,570 s each on 4 vCPUs (AMD EPYC).", "r²SCAN relaxation of the glass in our DFT code, 6 runs (121 atoms): 271 to 536 s each on 16 vCPUs (AMD EPYC, Intel Xeon).", "levels of the glass in our DFT code, once with HSE06 and twice with dielectric-dependent PBE0, 6 runs (121 atoms): 306 to 722 s each on 16 vCPUs (AMD EPYC).", "melt and quench of the insulator on the channel with PET-MAD, 10 runs (247 atoms): 637 to 1,507 s each on 16 vCPUs (AMD EPYC).", "r²SCAN relaxation of the stack in our DFT code, 10 runs (247 atoms): 247 to 859 s each on 16 vCPUs (AMD EPYC, Intel Xeon)."]}